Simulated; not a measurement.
{"formula": "Ag2InGaSe4", "space_group": "I-4", "property": "surface energy and band edges", "of": {"face": "(1 0 2)", "terminations": ["half a plane of Se, with Se at 1.83 Å beneath it as cut", "half a plane of Se, with Ag2InGaSe2 at 0.13 Å beneath it as cut"]}, "method": {"name": "r²SCAN+rVV10 on a slab", "program": "dft"}, "notes": ["The cut leaves half of one plane on each side, and a face that ends in a whole plane can have very different values.", "The cut breaks 5.0 Ag–Se (2.63 to 2.65 Å), 2.5 In–Se (2.60 Å) and 1.5 Ga–Se (2.41 Å) bonds per nm², for the two new faces together.", "The slab's two sides differ, so its energy and stress are their means, and any pair of numbers is in the order of the terminations.", "The slab is bare and stoichiometric. A learned potential (PET-OMat) chose its cut.", "The remaining notes are on the crystal's structure and ground state.", "r²SCAN+rVV10 puts Cu's and Ag's filled d levels too high, so such a compound's gap is typically 0.6 to 1.1 eV too narrow, and can close."], "caution": "Some of these results are doubtful; see the notes after them.", "values": {"mean_surface_energy_J_per_m2": null, "ionisation_energy_eV": null, "electron_affinity_eV": null}, "structure": {"cell": {"a": 6.048, "c": 11.377}, "sites": [["Ag", "2a", 0, 0, 0], ["Ag", "2c", 0, 0.5, 0.25], ["In", "2b", 0, 0, 0.5], ["Ga", "2d", 0, 0.5, 0.75], ["Se", "8g", 0.2316, 0.2643, 0.6312]], "relaxed_in": "r²SCAN+rVV10", "starting_structure": "a calculated one from the Materials Project", "slab": {"atoms": 128, "thickness_A": 16.6, "surface_cell": {"a": 6.05, "b": 33.21, "gamma": 90.0}}}, "ground_state": {"method": "r²SCAN+rVV10", "program": "dft", "energy_above_hull_meV_per_atom": 1, "magnetic_order": "none"}, "notes_on_the_results": {"notes": ["As cut, the slab has an electric field inside, from a polar cut or from charge that passes between its sides, and it wasn't relaxed. Another termination of this face needn't have one. Such a field tilts a slab's levels, and makes its energy depend on its thickness. So its figures are unreliable, and none is given as a value."], "on_the_method": {"known_error": "None applies, since it gives no value."}}, "run_times": {"this_property": ["The learned potential PET-OMat, first guess at the structure, which DFT may not use (8 atoms): 8 s on 4 vCPUs (Intel Xeon).", "The learned potential PET-OMat, screening and relaxations of candidate slabs, 3 runs (at most 128 atoms): from 73 s (1 face) to 4.6 min (14 faces) on 16 vCPUs (Intel Xeon), summing to 7.0 min.", "r²SCAN+rVV10 single point, 21 runs: from 12 s (8 atoms, 170 k-points) to 11 min (128 atoms, 18 k-points, cell with vacuum) on 16 vCPUs (AMD EPYC), summing to 32 min.", "r²SCAN+rVV10 single point, 2 runs (8 atoms): 12 s (128 k-points) and 24 s (140 k-points) on 4 vCPUs (AMD EPYC).", "r²SCAN+rVV10 relaxation in a fixed cell, 8 runs (cell with vacuum): from 44 s (24 atoms, 16 k-points, 5 steps) to 4.5 min (64 atoms, 8 k-points, 6 steps) on 16 vCPUs (AMD EPYC), summing to 11 min.", "r²SCAN+rVV10 single point with band energies, 4 runs (cell with vacuum): from 56 s (32 atoms, 20 k-points, bands at 20 k-points) to 3.0 min (64 atoms, 10 k-points, bands at 17 k-points) on 16 vCPUs (AMD EPYC), summing to 6.6 min.", "r²SCAN+rVV10 single point with band energies, 2 runs (8 atoms, bands at 1 k-point): 11 s (75 k-points) and 12 s (5×5×5 k-mesh) on 4 vCPUs (AMD EPYC).", "HSE06 single point (8 atoms, 75 k-points): 16 s on 16 vCPUs (AMD EPYC).", "HSE06 single point, 4 runs (cell with vacuum): from 8.2 min (24 atoms, 9 k-points) to 15 min (40 atoms, 3 k-points) on 16 vCPUs (AMD EPYC), summing to 40 min.", "Together these used 26 vCPU-hours.", "These runs were for 5 cuts of its faces together."]}}